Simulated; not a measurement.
{"reaction": "Cr(mmp)3 → Cr(mmp)2 + mmp", "what": "Loss of mmp from tris(1-methoxy-2-methyl-2-propoxo)chromium as a radical, in the gas", "ligands": {"mmp": "1-methoxy-2-methyl-2-propoxo"}, "about": "Each species is calculated as one uncharged molecule in vacuum, in its lowest form found, whatever its form in a real solid, liquid or vapour. Molecules are chosen to fill series, and some have never been made.", "series": ["Loss of mmp from M(mmp)3 as a radical, in the gas", "Loss of X from CrX3 as a radical, in the gas"], "method": {"program": "The DFT code, in Gaussian basis sets, with all electrons and scalar relativity (X2C).", "structures": "Shapes, conformers and spins were searched with the learned potential OrbMol-v2. The lowest few of each spin were then relaxed in PBE0-D3(BJ), which also gave the harmonic vibrations. That used x2c-TZVPPall on C and H, and the energies' basis on other atoms.", "energies": "Single points on those structures, each with a search for lower electronic states, in x2c-TZVPPall (quadruple zeta from K on) with added diffuse functions, and with no counterpoise correction. Open shells are unrestricted, and so is a singlet where that lowers it. Each species has the spin that is lowest in ωB97M-V, which is the main method. ωB97M(2) is a double hybrid. Its second-order term can fail badly for a partly filled d shell, above all in the first row.", "thermal_terms": "An ideal gas at 1 bar, of rigid rotors with PBE0-D3(BJ)'s unscaled harmonic vibrations. The entropy of modes under about 100 cm⁻¹ is damped by Grimme's formula. Only one conformer counts, so entropies and free energies of floppy molecules are rough. All the methods share these terms, and the spin–orbit shift.", "charges_and_bond_orders": "Intrinsic charges and spin populations come from the DFT code's own form of intrinsic atomic orbitals, and bond orders are Wiberg–Mayer indices in similar orbitals.", "spin_orbit_coupling": "Only degenerate radicals' first-order lowering is counted, from their PBE0 orbitals, or for a free atom from the DFT code's built-in PBE atom."}, "check_against_measurements": "This reaction counts as unchecked, as the check had too few cases like it. On 30 measured transition metals' bond enthalpies (nearly all to F, Cl or methyl, and none of them to Zr or Hf), ωB97M-V is off by a mean of 18 kJ/mol (4.8%), and passes the marks that were set beforehand.", "check_of_the_search": "Of 139 random reactions that were searched again, with 2.5 times the effort and other random starts, 0 of 263 species and 2 of 32 saddles came out over 4 kJ/mol lower. The largest fall in a barrier was 41 kJ/mol (13%). The reaction enthalpies moved by a mean of 0.1 kJ/mol (0.04%). That leaves out 1 whose repeat hadn't ended.", "products_less_reactants": {"enthalpy_at_298_K_kJ_per_mol": {"ωB97M-V": 322.4, "PBE0-D3(BJ)": 295.1, "r²SCAN-D4": 327.1, "ωB97M(2)": 339.3}, "agreement": "The 4 values agree on its sign. They span 44 kJ/mol, or 14% of ωB97M-V's.", "its_parts_kJ_per_mol": {"ωB97M-V electronic energy": 336.6, "spin–orbit shift": 0.0, "PBE0-D3(BJ) zero-point energy": -18.1, "heating to 298 K": 3.8}, "PBE0-D3(BJ)_entropy_at_298_K_J_per_mol_K": 243, "ωB97M-V_Gibbs_energy_at_1_bar_kJ_per_mol": {"298 K": 250, "500 K": 201, "700 K": 152}, "D3(BJ)_dispersion's_part_of_PBE0's_value_kJ_per_mol": 45.0}, "the_broken_bond_in_PBE0-D3(BJ)": {"ligand": "mmp", "binds": "by 2 of its 2 possible donor atoms", "distances_Å": {"Cr–O": [1.921, 2.176]}, "sum_of_those_bonds'_orders": 0.72, "ligand's_intrinsic_charge_e": -0.54, "ligand's_Bader_charge_e": -0.67, "electronic_energy_to_part_the_unrelaxed_fragments_kJ_per_mol": 467, "their_relaxation_afterwards_kJ_per_mol": {"the rest": -132, "the ligand": -25}}, "repeat_with_ωB97M-V's_structures": {"reaction": {"enthalpy_at_298_K_kJ_per_mol": {"ωB97M-V": 325.0, "PBE0-D3(BJ)": 289.3, "r²SCAN-D4": 331.2, "ωB97M(2)": 342.9}, "change_from_the_first_kJ_per_mol": {"ωB97M-V electronic energy": 0.3, "zero-point energy": 2.3}}}, "ceilings_on_the_rate": {"method": "A rough ceiling, as no path was searched: the equilibrium constant, times the rate at which the two products would rejoin if every collision of hard spheres 5 Å across did so, and at most kT/h. A barrier to rejoining, a change of spin or the need to line up makes the real rate lower, perhaps by powers of ten. It's the forward rate alone, in the high-pressure limit, so a small molecule at a reactor's pressure can be far slower, and a surface far faster. The rates aren't checked against measurements, and an error of 10 kJ/mol changes one 8-fold at 300 °C. The methods share their entropies, whose error can be tenfold too, and isn't in the spread.", "200 °C": {"log10_of_the_rate_per_s": {"ωB97M-V": -13.2, "PBE0-D3(BJ)": -10.2, "r²SCAN-D4": -13.7, "ωB97M(2)": -15.1}, "spread_across_methods_in_powers_of_ten": 4.9, "in_ωB97M-V": {"set_by": "the products' parting", "ΔH_kJ_per_mol": 322, "log10_of_the_prefactor_of_exp(−ΔH/RT)_per_s": 22.3}}, "300 °C": {"log10_of_the_rate_per_s": {"ωB97M-V": -7.1, "PBE0-D3(BJ)": -4.6, "r²SCAN-D4": -7.5, "ωB97M(2)": -8.6}, "spread_across_methods_in_powers_of_ten": 4.0, "in_ωB97M-V": {"set_by": "the products' parting", "ΔH_kJ_per_mol": 321, "log10_of_the_prefactor_of_exp(−ΔH/RT)_per_s": 22.2}}, "400 °C": {"log10_of_the_rate_per_s": {"ωB97M-V": -2.7, "PBE0-D3(BJ)": -0.6, "r²SCAN-D4": -3.1, "ωB97M(2)": -4.0}, "spread_across_methods_in_powers_of_ten": 3.4, "in_ωB97M-V": {"set_by": "the products' parting", "ΔH_kJ_per_mol": 320, "log10_of_the_prefactor_of_exp(−ΔH/RT)_per_s": 22.1}}}, "species": [{"species": "Cr(mmp)3", "name": "tris(1-methoxy-2-methyl-2-propoxo)chromium", "formula": "C15H33CrO6", "spin": "quartet", "⟨S²⟩_in_ωB97M-V": 3.767, "spins_tried": ["doublet", "quartet"], "electronic_energies_of_other_low_spins_over_this_one_kJ_per_mol": {"broken-symmetry doublet (a mixture of spins, with ⟨S²⟩ = 1.50 in ωB97M-V)": {"ωB97M-V": 84.4, "PBE0-D3(BJ)": 84.9, "r²SCAN-D4": 92.3, "ωB97M(2)": 77.4}}, "starts_relaxed": {"by the learned potential": 38, "by DFT, until clearly higher": 2}, "in_PBE0-D3(BJ)": {"bonds_to_the_centre": [{"ligand": "mmp", "count": 1, "binds": "by 2 of its 2 possible donor atoms", "distances_Å": {"Cr–O": [1.916, 2.064]}, "sum_of_those_bonds'_orders": 0.82, "ligand's_intrinsic_charge_e": -0.5}, {"ligand": "mmp", "count": 1, "binds": "by 2 of its 2 possible donor atoms", "distances_Å": {"Cr–O": [1.921, 2.176]}, "sum_of_those_bonds'_orders": 0.72, "ligand's_intrinsic_charge_e": -0.54}, {"ligand": "mmp", "count": 1, "binds": "by 2 of its 2 possible donor atoms", "distances_Å": {"Cr–O": [1.872, 2.081]}, "sum_of_those_bonds'_orders": 0.93, "ligand's_intrinsic_charge_e": -0.43}], "angles_degrees": {"O–Cr–O": [78, 80, 83, 88, 89, 92, 94, 96, 98, 99, 164, 165, 171]}, "centre's_charge_e": {"intrinsic": 1.46, "Bader": 1.89}, "centre's_intrinsic_spin_population": 2.9, "dipole_moment_D": 2.94, "highest_filled_level_eV": -5.17, "orbital_gap_eV": 4.84, "zero_point_energy_kJ_per_mol": 1262.9, "entropy_at_298_K_J_per_mol_K": 726, "strongest_harmonic_infrared_bands_[cm⁻¹,km/mol]": [[634, 170], [999, 338], [1209, 251], [3041, 167], [3047, 193]], "atoms_Å": "Cr 0.000 0.000 0.000; O -1.493 1.064 0.559; C -2.039 0.798 1.813; C -3.536 0.540 1.687; C -1.789 1.976 2.754; C -1.387 -0.466 2.383; O 0.005 -0.436 2.018; C 0.692 -1.614 2.430; H -4.030 1.440 1.315; H -3.992 0.268 2.643; H -3.706 -0.267 0.973; H -2.165 2.893 2.297; H -2.293 1.839 3.715; H -0.721 2.096 2.941; H -1.824 -1.359 1.931; H -1.457 -0.520 3.474; H 0.193 -2.494 2.019; H 1.695 -1.552 2.019; H 0.708 -1.654 3.522; O 1.760 -0.718 -0.280; C 2.822 0.131 -0.551; C 4.122 -0.509 -0.074; C 2.919 0.424 -2.050; C 2.608 1.430 0.224; O 1.239 1.788 0.054; C 0.891 3.021 0.649; H 4.279 -1.442 -0.616; H 4.057 -0.742 0.991; H 4.986 0.139 -0.241; H 2.014 0.919 -2.407; H 3.780 1.054 -2.289; H 3.017 -0.518 -2.590; H 3.241 2.249 -0.134; H 2.795 1.273 1.293; H 1.171 3.028 1.707; H 1.405 3.838 0.135; H -0.187 3.119 0.561; O -0.909 -1.612 -0.283; C -1.249 -1.887 -1.608; C -0.094 -2.571 -2.336; C -2.489 -2.771 -1.627; C -1.596 -0.559 -2.270; O -0.521 0.354 -1.984; C -0.827 1.680 -2.385; H 0.800 -1.950 -2.292; H -0.344 -2.783 -3.379; H 0.133 -3.512 -1.833; H -3.307 -2.286 -1.092; H -2.261 -3.711 -1.122; H -2.813 -2.998 -2.646; H -2.509 -0.151 -1.826; H -1.703 -0.632 -3.357; H -1.073 1.687 -3.450; H 0.060 2.284 -2.211; H -1.661 2.065 -1.795"}}, {"species": "Cr(mmp)2", "name": "bis(1-methoxy-2-methyl-2-propoxo)chromium", "formula": "C10H22CrO4", "spin": "quintet", "⟨S²⟩_in_ωB97M-V": 6.009, "spins_tried": ["singlet", "triplet", "quintet"], "starts_relaxed": {"by the learned potential": 46, "by DFT, until clearly higher": 4}, "in_PBE0-D3(BJ)": {"bonds_to_the_centre": [{"ligand": "mmp", "count": 2, "binds": "by 2 of its 2 possible donor atoms", "distances_Å": {"Cr–O": [1.926, 2.045]}, "sum_of_those_bonds'_orders": 0.75, "ligand's_intrinsic_charge_e": -0.57}], "angles_degrees": {"O–Cr–O": [82, 98, 175, 178]}, "centre's_charge_e": {"intrinsic": 1.14, "Bader": 1.42}, "centre's_intrinsic_spin_population": 3.94, "dipole_moment_D": 0.79, "highest_filled_level_eV": -4.71, "orbital_gap_eV": 4.37, "zero_point_energy_kJ_per_mol": 836.2, "entropy_at_298_K_J_per_mol_K": 586, "strongest_harmonic_infrared_bands_[cm⁻¹,km/mol]": [[651, 196], [1000, 329], [1137, 252], [1210, 191], [3032, 170]], "atoms_Å": "Cr 0.000 0.000 0.000; O -1.311 -1.294 0.560; C -1.310 -1.573 1.921; C -0.255 -2.631 2.252; C -2.687 -2.058 2.359; C -0.995 -0.278 2.677; O 0.118 0.334 2.014; C 0.532 1.575 2.558; H 0.744 -2.269 1.998; H -0.264 -2.907 3.310; H -0.451 -3.523 1.657; H -2.740 -2.242 3.435; H -3.445 -1.322 2.086; H -2.917 -2.989 1.839; H -0.730 -0.446 3.726; H -1.848 0.408 2.622; H -0.313 2.268 2.613; H 1.289 1.975 1.886; H 0.944 1.421 3.558; O 1.172 1.415 -0.577; C 1.624 1.299 -1.884; C 1.983 2.671 -2.440; C 2.842 0.374 -1.951; C 0.490 0.718 -2.735; O -0.056 -0.388 -2.006; C -1.154 -1.034 -2.627; H 2.297 2.627 -3.486; H 2.801 3.090 -1.852; H 1.127 3.343 -2.354; H 2.581 -0.631 -1.612; H 3.617 0.762 -1.289; H 3.250 0.301 -2.963; H -0.301 1.465 -2.871; H 0.826 0.362 -3.715; H -1.935 -0.308 -2.869; H -1.538 -1.758 -1.910; H -0.820 -1.531 -3.541"}}, {"species": "mmp", "name": "1-methoxy-2-methyl-2-propoxyl radical", "formula": "C5H11O2", "smiles": "COCC(C)(C)[O]", "spin": "doublet", "⟨S²⟩_in_ωB97M-V": 0.755}], "run_times": ["search over shapes, conformers and spins, with the learned potential OrbMol-v2, 3 runs (18 to 55 atoms): 52 to 420 s each on 4 vCPUs (AMD EPYC, Intel Xeon).", "PBE0-D3(BJ) relaxations and vibrations, in the DFT code (55 atoms): 3,871 s on 32 vCPUs (AMD EPYC).", "single points in four functionals, with PBE0's charges and bond orders, in the DFT code, 3 runs (55 atoms): 761 to 1,597 s each on 32 vCPUs (AMD EPYC).", "PBE0-D3(BJ) relaxations and vibrations, in the DFT code (37 atoms): 2,184 s on 16 vCPUs (AMD EPYC).", "single points in four functionals, with PBE0's charges and bond orders, in the DFT code, 2 runs (37 atoms): 614 to 1,221 s each on 16 vCPUs (AMD EPYC, Intel Xeon).", "PBE0-D3(BJ) relaxations and vibrations, in the DFT code (18 atoms): 111 s on 8 vCPUs (AMD EPYC).", "single points in four functionals, with PBE0's charges and bond orders, in the DFT code, 2 runs (18 atoms): 78 to 276 s each on 8 vCPUs (AMD EPYC, Intel Xeon).", "PBE0-D3(BJ) single points of the two unrelaxed fragments, in the DFT code (37 atoms): 45 s on 16 vCPUs (AMD EPYC).", "ωB97M-V relaxation and vibrations, in the DFT code, 2 runs (37 to 55 atoms): 1,346 to 2,226 s each on 32 vCPUs (AMD EPYC, Intel Xeon).", "ωB97M-V relaxation and vibrations, in the DFT code (18 atoms): 361 s on 8 vCPUs (Intel Xeon)."]}